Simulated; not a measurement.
{"formula": "CaIr6Al12", "space_group": "R-3m", "property": "optical response and colour of a metal", "method": {"name": "r²SCAN", "program": "dft", "known_error": "In our tests on 21 metals, its reflectance near 633 nm missed the measured one by 4 percentage points in the median, but by 19 to 28 in copper, TiN and AuAl₂, and in an earlier test by 38 in VN."}, "notes": ["The spectrum is that of independent particles, without local fields or spin–orbit coupling. The free electrons' damping isn't calculated, but taken as 0.1 eV. The transitions between bands are smeared by 0.1 eV, and their lifetimes, which would smooth peaks and dips, are left out.", "A reflectance is a flat surface's at normal incidence, and the colour is that of its mirror reflection in daylight. They and ε are means over polarisations. The film is free-standing and has that mean ε, and the sunlight is AM1.5G. The sphere is far smaller than the wavelength, and a value for a range is a mean over photon energy. The dip is the lowest clear local minimum from 390 to 750 nm, and its place is only rough.", "The lowest plasmon is taken as the first energy at which ε₁ rises through zero with an ε₂ under 2, or under 5 if that zero is sharp. The strongest peak of energy loss can lie far higher. Over 8 eV ε₁ often grazes zero, so the plasmon can be many eV wide, and another zero could have counted. Its energy hasn't been tested against measurement."], "values": {"unscreened_plasma_energy_of_free_electrons_eV": 3.55, "least_unscreened_plasma_energy_over_polarisations_eV": 3.32, "polarisation_of_plasmon_and_onset": "none, as they are those of the mean ε", "lowest_plasmon_eV": 18.63, "interband_onset_eV": null, "reflectance_percent": {"450 nm": 41, "550 nm": 42, "633 nm": 37, "650 nm": 36}, "permittivity_at_633_nm": {"ε1": 6.3, "ε2": 11}, "dip_in_reflectance": {"wavelength_nm": 690, "reflectance_percent": 34}, "interband_ε2": {"0.5 eV": 59, "0.75 eV": 40, "1 eV": 28, "1.25 eV": 17, "1.5 eV": 11, "2 eV": 11, "3 eV": 14, "5 eV": 9.4}, "colour_CIELAB": {"L*": 70, "a*": -3, "b*": -1, "C*": 3}, "sunlight_absorbed_by_an_opaque_piece_percent": 48, "daylight_through_a_10_nm_film_percent": 34, "width_of_hyperbolic_range_eV": 0.0, "absorption_of_a_small_sphere_in_water_um2_per_um3": {"400 to 700 nm": 14, "700 to 1350 nm": 10}, "mean_interband_ε2_from_800_to_2500_nm": 28}, "structure": {"cell": {"a": 11.442, "c": 8.463}, "sites": [["Ca", "3a", 0, 0, 0], ["Ir", "18h", 0.1369, 0.8631, 0.594], ["Al", "18g", 0.38, 0, 0.5], ["Al", "18h", 0.0938, 0.9062, 0.3191]], "relaxed_in": "r²SCAN", "starting_structure": "a guess, made by putting other elements into a known structure and scaling its cell"}, "ground_state": {"method": "r²SCAN", "program": "dft", "energy_above_hull_meV_per_atom": 121, "magnetic_order": "none"}, "notes_on_the_results": {"notes": ["The free electrons' plasma energy is 3.55 eV (3.7 across c and 3.3 along c). The mean ε₁ first rises through zero at 1.67 eV, but with an ε₂ of 8.1 that is too damped to count as a plasmon. The lowest zero that is sharp, or has little loss, is the plasmon at 18.63 eV.", "Up to 8 eV, the mean ε₂ of the transitions between bands has a local peak of 15 at 3.1 eV. It is already over 1 at 0.3 eV, the lowest energy that is looked at, so no onset is given. A clear window, in which it stays under 1 just above the plasmon, is looked for only where the plasmon lies under 5 eV.", "Between 0.5 and 5 eV, a small sphere of it in water absorbs with its most prominent peak at 1.64 eV, where its cross-section for each volume is 20 μm² per μm³ and ε is −2.0 + 7.8i for the polarisation that absorbs most. By 5 eV that cross-section has risen further, to 46. The sphere's plasmon needs ε₁ near −3.5 and a small ε₂.", "From 3.15 eV to 3.59 eV, ε₁ is negative for one polarisation and positive for another, and that is the widest of several such stretches. But to count as hyperbolic it has to be larger in size than ε₂ in both, and no such range is 0.05 eV wide. Within that stretch it comes nearest at 3.20 eV, where ε is −0.58 + 14i across c and 4.3 + 15i along c."]}, "run_times": {"this_property": ["r²SCAN single point with independent-particle optics (19 atoms, 6×6×6 k-mesh, 206 bands, k·p interpolation between the k-points): 2.5 min on 4 vCPUs (AMD EPYC)."]}}